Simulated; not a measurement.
{"property": "capture of carriers at a defect's level", "host": "α-quartz SiO₂", "formula": "SiO2", "space_group": "P3_221", "defect": "C on a site of O next to an interstitial Cu", "symbol": "C_O–Cu_i", "level": "(-2/-3)", "method": "Every value is calculated by DFT, and not measured, in our plane-wave PAW DFT code. Each is under its method's name: the screened hybrid HSE06; DD-r²SCAN, which is r²SCAN with a share of 1/ε∞ = 0.417 of unscreened exact exchange; the middle-range hybrid HISS; or plain r²SCAN, whose gap is too narrow. The cell has 144 sites, on r²SCAN's lattice, with one mean-value k-point and smooth cutoffs centred on 510 eV (HSE06 and HISS) and 540 eV (DD-r²SCAN and r²SCAN). Each charge's start came from a search of many sites, shapes and spins in r²SCAN and HSE06, on an earlier build. HSE06 relaxed those starts. To find two states that a downhill path joins, one charge's structure is then given the other charge and relaxed. Each method relaxed both states at those spins, and followed each along the line through the minima, with closed shells kept unpolarised. Lower electronic states were searched for at both minima's structures, and not at the other points. The points take a looser SCF tolerance than the default, which moved a test's energy by under 0.2 meV. Where the carrier leaves its orbital on the defect, the difference of the two curves is extended as a straight line. Levels have Kumagai and Oba's correction (Phys. Rev. B 89, 195205), and count from that method's own band edges. The ions beyond the cell are added, as a second vibration that a point charge displaces, to the relaxation energies, Huang–Rhys factors, light, barriers and cross-sections. Cross-sections follow Alkauskas, Yan and Van de Walle (Phys. Rev. B 90, 075202), on each method's anharmonic curves. All take HSE06's electron–phonon coupling with the bands within 26 meV of the edge, uncorrected for the cell's charge, and a point charge's Sommerfeld factor at HSE06's harmonic mean mass. That analysis is by our own code. There is no spin–orbit coupling, dispersion term, vibrational entropy or narrowing of the gap by vibrations.", "lab_check": {"result": "This kind missed most of the marks that were set before it was compared with measurements. Only its levels passed. The figures are HSE06's, mostly for Si, Ge and GaN, and no gate oxide or silicon nitride was checked.", "levels": "Passed in HSE06 and DD-r²SCAN, and missed in the other two. 55 of 57 were found, and missed by 0.13 eV on average (10% of the gap), and by up to 0.67. DD-r²SCAN's missed by 0.13, HISS's by 0.18 and r²SCAN's by 0.28. Differences within a host missed by 0.14 eV, which is 90% of their mean size, though those over 0.2 eV had the right sign in 93% of pairs. The only three in oxides (Ga₂O₃ and ZnO) were all about 0.4 eV too shallow (34 to 71% of their depth). HSE06's gaps of GaN and AlN are 8% too narrow, and the other hybrids' 5 to 16% too wide. Oxides' gaps may be further off.", "relaxation_energies": "Missed. 20 were too large by 0.17 eV on average (53% of the measured mean), as an offset and not a factor, and the other hybrids' were larger still. In GaN about 0.07 eV of that comes from how the measured ones are defined. Changes within a host were good to 28%, and those over 0.1 eV had the right sign in 96% of pairs. Ten phonon energies were 37% too low, largely as they leave out the ions beyond the cell.", "light": "Missed. All 16 energies were too low, by 0.45 eV on average (17%; DD-r²SCAN's missed by 12% and HISS's by 11%) and by up to 1.3 in ZnO, though changes over 0.2 eV within a host all had the right sign. Ten widths in GaN were within 11% on average, but their order was unreliable.", "cross_sections": "Missed badly. 30 of 44 got a value. The 16 that release under three times their relaxation energy were off by a median factor of 10, and by up to 10⁵. The other 14 were off by a median factor of about 6,000, and by up to 10¹⁰ or more, nearly all too low, as were all 7 at attractive centres.", "barriers": "Missed. The cross-sections' own had a value for only 11, which missed by 0.02 eV on average, or as much as their size. Of the 16 classical barriers on the curves, 8 were under 0.1 eV, and the rest were 0.12 to 2.3 eV. So a high barrier or a small cross-section here doesn't show that the real capture is slow."}, "known_error": "A random sample, of 69 levels of 25 defects, was repeated in HSE06 in a cell about twice as large, at one k-point. In gaps over 2 eV the levels moved by 0.3% of the gap on average, the relaxation energies by 1.5% of their mean and the barriers by 5% of theirs. In narrower gaps those were 1.3%, 7% and 27%, the last mostly in a few cases. Cross-sections typically moved under twofold, but at worst by over 10⁵ (in Ge). By the later, fuller set of those repeats, about one in nine distances between the minima, and one in seven Huang–Rhys factors, moved by 10% or more. Searching 26 crossings in all coordinates changed their barriers by about 20% of their mean, and lowered 5 by over 0.1 eV. In a small cell, VASP's HSE06 repeated 172 sums of the two relaxation energies to 0.3% of their mean in the wider gaps, and to 0.5% in the narrower. In one more it ended in another electronic state, and was 55% higher. A barrier that rests on an extended curve is rough. Searching 61 defects again, with three times the random moves, found a lower state at 7 of their 183 stable charges (4%).", "definitions": "Q is the mass-weighted distance along the straight line from the higher charge's minimum (x = 0) to the lower's (x = 1). A charge's relaxation energy is its energy at the other's structure above its own minimum. Its phonon energy is from the cell's curvature along Q about that minimum, and its Huang–Rhys factor counts the phonons in its relaxation. A barrier on the curves is the least classical energy at which the two states meet, with the carrier at its band's edge. Tunnelling or a crossing off the line can make a real activation energy far lower, and a repulsive centre's field adds to it. Marcus's is (released − λ)²/4λ, for the mean relaxation energy λ, where the two are within twofold. A capture is inverted if it releases more than the final charge's relaxation energy. Light's energies are vertical ones, between the level and that band's edge. They're given where they lie in the gap and both charges keep the carrier on the defect, and don't show that it glows. A width is at half height, for a Gaussian. It takes one vibration along the line for all those in the cell, and so is narrower than they would give wherever soft and stiff ones both take part. A cross-section is for direct capture by many phonons alone, into one final structure, and is the coefficient over √(3kT/m), with the density-of-states mass. It leaves out capture through excited or hydrogen-like states, other vibrations, Auger capture and light, so a real one can be far larger. The carrier is taken to be in its band, though many oxides trap holes by themselves. A host's atom between the sites, with an empty site beside it, has sometimes just swung aside by about 1 Å, with its bonds whole. A small v is a vacancy.", "notes_with_values_in_HSE06_unless_they_name_another_method": ["Some of these results are doubtful; see the notes after them."], "band_gap_eV": {"HSE06": 7.82, "DD-r²SCAN": 10.58, "HISS": 8.97, "r²SCAN": 6.61}, "level_above_valence_band_eV": {"HSE06": 7.1, "DD-r²SCAN": 9.12, "HISS": 7.99, "r²SCAN": 6.2}, "distance_between_the_minima_u½Å": {"HSE06": 5.2, "DD-r²SCAN": 6.05, "HISS": 5.9, "r²SCAN": 5.17}, "longest_move_of_an_atom_Å": {"HSE06": 0.47, "DD-r²SCAN": 0.54, "HISS": 0.53, "r²SCAN": 0.49}, "part_of_each_relaxation_energy_from_ions_beyond_the_cell_eV": 0.33, "states": [{"charge": -2, "net_spin_μB": 1, "structure_in_HSE06": "One Si lies between the sites, with 3 O at 1.63 to 1.66 Å and 1 C at 1.77 Å. One C lies 0.42 Å from a 2-fold site of O, with 3 Si at 1.75 to 1.77 Å. One Cu lies between the sites, with 1 O at 1.86 Å and 1 Si at 2.38 Å. A 4-fold site of Si is empty, 1.43 Å from the Si, 3.20 Å from the C and 2.42 Å from the Cu.", "relaxation_energy_eV": {"HSE06": 1.56, "DD-r²SCAN": 1.72, "HISS": 1.69, "r²SCAN": 1.49}, "phonon_energy_meV": {"HSE06": 18, "DD-r²SCAN": 16, "HISS": 16, "r²SCAN": 19}, "Huang_Rhys_factor": {"HSE06": 70.0, "DD-r²SCAN": 90.0, "HISS": 85.0, "r²SCAN": 64.0}}, {"charge": -3, "net_spin_μB": 0, "structure_in_HSE06": "One Si lies between the sites, with 3 O at 1.63 to 1.65 Å and 1 C at 1.78 Å. One C lies 0.42 Å from a 2-fold site of O, with 3 Si at 1.75 to 1.78 Å. One Cu lies between the sites, with 1 O at 1.87 Å and 1 Si at 2.21 Å. A 4-fold site of Si is empty, 1.43 Å from the Si, 3.20 Å from the C and 2.68 Å from the Cu.", "relaxation_energy_eV": {"HSE06": 1.83, "DD-r²SCAN": 2.06, "HISS": 2.04, "r²SCAN": 1.74}, "phonon_energy_meV": {"HSE06": 24, "DD-r²SCAN": 23, "HISS": 23, "r²SCAN": 23}, "Huang_Rhys_factor": {"HSE06": 66.0, "DD-r²SCAN": 79.0, "HISS": 78.0, "r²SCAN": 63.0}}], "electron_capture": {"reaction": "C_O–Cu_i(-2) + e⁻ → C_O–Cu_i(-3)", "centre": "repulsive", "energy_released_eV": {"HSE06": 0.72, "DD-r²SCAN": 1.46, "HISS": 0.99, "r²SCAN": 0.4}, "barrier_on_the_curves_eV": {"DD-r²SCAN": 0.04}, "Marcus's_barrier_eV": {"HSE06": 0.14, "DD-r²SCAN": 0.02, "HISS": 0.1, "r²SCAN": 0.23}, "absorbed_light_that_frees_the_carrier_eV": {"HSE06": 2.28, "DD-r²SCAN": 3.19, "HISS": 2.68, "r²SCAN": 1.9}, "doubts_on_the_cross_section": "A point charge overstates the repulsion of so heavy or weakly screened a carrier.", "direct_multiphonon_cross_section_at_300_K_cm²": {"HSE06": 1.9e-24, "DD-r²SCAN": 2.4e-22, "HISS": 7.9e-24, "r²SCAN": "under 1e-24"}, "its_range_among_the_hybrids_in_decades": 2.1, "in_HSE06": {"coupling_eV_per_u½Å": 0.051, "coupling_taken_at": "C_O–Cu_i(-3)", "Sommerfeld_factor_at_300_K": 1.3e-08, "coefficient_at_300_K_cm³_per_s": 3.1e-17, "cross_section_cm²": {"150 K": "under 1e-24", "450 K": 9.7e-23}}}, "hole_capture": {"reaction": "C_O–Cu_i(-3) + h⁺ → C_O–Cu_i(-2)", "centre": "attractive", "energy_released_eV": {"HSE06": 7.1, "DD-r²SCAN": 9.12, "HISS": 7.99, "r²SCAN": 6.2}, "barrier_rests_on_an_extended_curve_in": "HSE06, DD-r²SCAN, HISS and r²SCAN", "barrier_on_the_curves_eV": {"HSE06": "over 2.5", "DD-r²SCAN": "over 2.5", "HISS": "over 2.5", "r²SCAN": "over 2.5"}, "Marcus's_barrier_eV": {"HSE06": "over 2.5", "DD-r²SCAN": "over 2.5", "HISS": "over 2.5", "r²SCAN": "over 2.5"}, "emitted_light_eV": {"HSE06": 5.55, "DD-r²SCAN": 7.39, "HISS": 6.29, "r²SCAN": 4.71}, "its_width_at_0_K_eV": {"HSE06": 0.58, "DD-r²SCAN": 0.59, "HISS": 0.59, "r²SCAN": 0.55}, "doubts_on_the_cross_section": "In HSE06 the capture releases over three times its relaxation energy, where one vibration gives far too little, and other routes usually take over. An attractive centre often captures much faster through its hydrogen-like states.", "direct_multiphonon_cross_section_at_300_K_cm²": {"HSE06": "under 1e-24", "DD-r²SCAN": "under 1e-24", "HISS": "under 1e-24", "r²SCAN": "under 1e-24"}, "in_HSE06": {"coupling_eV_per_u½Å": 0.0062, "coupling_taken_at": "C_O–Cu_i(-3)", "Sommerfeld_factor_at_300_K": 190.0}}, "agreement_between_methods": {"the_level_lies": {"in the gap's upper half": "HSE06, DD-r²SCAN, HISS and r²SCAN"}, "the_lower_barrier_on_the_curves_is": {"the electron's": "HSE06, DD-r²SCAN, HISS and r²SCAN"}, "the_electron's_capture_is": {"not inverted": "HSE06, DD-r²SCAN, HISS and r²SCAN"}, "the_hole's_capture_is": {"inverted": "HSE06, DD-r²SCAN, HISS and r²SCAN"}, "range_of_λ_among_the_hybrids_as_percent_of_its_mean": 11}, "atoms_in_HSE06": {"orbital_that_takes_the_carrier": "By Löwdin's projections at x = 0.5 and one k-point, which can make like atoms differ, it has 34% on Cu1 (mostly s), 29% on Si4 (mostly p), 12% on O5 (mostly p) and 10% on O6 (mostly p), and 2% on the half of the atoms that is furthest from the defect.", "bonds_and_near_distances_that_change_most_Å_from_-2_to_-3": ["O5–Cu1 2.442 → 2.857", "Si4–Cu1 2.378 → 2.210", "O6–Si4 1.694 → 1.805", "Si4–O5 1.714 → 1.819", "O7–Si4 1.651 → 1.704", "Si4–O8 1.670 → 1.715"], "columns": "atom | place at x = 0, in Å from the defect's middle | move to x = 1, in Å | moments at x = 0 and 1, in μB | Bader charges likewise", "nearest_atoms": ["C1 | 0.05 -1.85 -1.62 | 0.00 -0.02 0.00 | 0.00 0.00 | -2.89 -2.89", "Cu1 | -1.03 1.97 1.52 | 0.09 0.18 0.42 | 0.30 0.00 | 0.38 0.11", "Si1 | 0.40 -0.59 -0.42 | -0.01 -0.01 0.00 | 0.00 0.00 | 3.23 3.23", "O1 | 0.04 -1.04 1.11 | -0.07 0.02 0.00 | 0.00 0.00 | -1.69 -1.69", "O2 | 1.95 -0.08 -0.32 | 0.00 -0.08 0.03 | 0.00 0.00 | -1.68 -1.68", "O3 | -0.50 0.76 -0.78 | 0.05 0.00 -0.06 | 0.00 0.00 | -1.68 -1.68", "O4 | 0.76 1.57 1.83 | 0.08 0.03 -0.03 | 0.03 0.00 | -1.53 -1.55", "Si2 | 0.54 -3.48 -1.22 | 0.00 -0.02 0.00 | 0.00 0.00 | 3.23 3.23", "Si3 | -0.88 -1.46 -3.05 | 0.00 -0.01 0.01 | 0.00 0.00 | 3.23 3.23", "Si4 | -3.19 2.61 2.27 | 0.12 0.03 -0.01 | 0.25 0.00 | 2.92 2.46", "O5 | -2.80 3.51 0.86 | -0.28 0.06 -0.17 | 0.14 0.00 | -1.66 -1.67", "O6 | -2.73 1.99 3.77 | -0.30 -0.12 0.12 | 0.10 0.00 | -1.67 -1.68", "O7 | -4.28 1.52 1.67 | 0.06 0.02 0.00 | 0.04 0.00 | -1.68 -1.68", "O8 | -4.16 3.81 2.92 | 0.08 0.06 0.00 | 0.00 0.00 | -1.67 -1.67"]}, "curves_in_HSE06": {"columns": "x | Q in u½Å | the cell's energy in eV above its own minimum, of C_O–Cu_i(-2) | of C_O–Cu_i(-3). Brackets mark a point that the curve leaves out, as one charge's electrons are changing their state there or before it, and a dash one that wasn't obtained.", "points": ["-1.67 | -8.71 | 2.733 | –", "-1.26 | -6.56 | 1.437 | (3.830)", "-0.79 | -4.10 | 0.570 | (3.003)", "-0.35 | -1.80 | 0.120 | 2.257", "0.00 | 0.00 | 0.000 | 1.493", "0.25 | 1.30 | 0.071 | 0.918", "0.50 | 2.60 | 0.296 | 0.433", "0.75 | 3.90 | 0.682 | 0.112", "1.00 | 5.20 | 1.226 | 0.000", "1.28 | 6.66 | 2.007 | 0.146", "1.57 | 8.17 | (2.843) | 0.595", "1.88 | 9.78 | – | 1.386", "2.22 | 11.55 | – | 2.576"]}, "host_crystal": {"primitive_cell_Å": ["4.9192 0.0000 0.0000", "-2.4596 4.2602 0.0000", "0.0000 0.0000 5.4160"], "supercell_matrix": [[-2, 1, 0], [-2, -3, 0], [2, 1, 2]], "nearest_image_Å": 13, "means_over_directions_in_r²SCAN": {"optical_permittivity": 2.4, "static_permittivity": 4.5, "mean_longitudinal_optical_phonon_meV": 124}, "masses_of_one_band_and_valley_in_HSE06": {"electron": {"density_of_states": 0.49, "harmonic_mean": 0.49}, "hole": {"density_of_states": 4.2, "harmonic_mean": 3.0}}}, "notes_on_the_results": {"notes_with_values_in_HSE06_unless_they_name_another_method": ["C_O–Cu_i(-2) is never the lowest charge (a negative U), by at least 0.67 eV: -1 and -3 are equal at 7.47 eV from the valence band's edge.", "This C_O–Cu_i(-3) lies 0.31 eV above the lowest that was found at that charge, and so is metastable. The level between the two charges' lowest states is at 6.79 eV from the valence band's edge.", "In HSE06, DD-r²SCAN, HISS and r²SCAN the charge correction of C_O–Cu_i(-3) is large or fits poorly, so the level is less sure.", "A level that involves a strongly relaxed state can depend on the cell. "]}, "run_times": ["HSE06 relaxation and search for lower electronic states in our DFT code, 4 runs (145 atoms): 18 to 36 s each on one H100.", "HSE06 in our DFT code: both charges' relaxations, the points of both curves, and the searches for lower electronic states (145 atoms): 175 s on one H100.", "HSE06 relaxation of the perfect supercell, and band edges in the primitive cell, in our DFT code (144 atoms): 15 s on one H200.", "HSE06 electron–phonon couplings with the band edges in our DFT code (145 atoms): 105 s on one H100.", "DD-r²SCAN in our DFT code: both charges' relaxations, the points of both curves, and the searches for lower electronic states (145 atoms): 221 s on one H100.", "DD-r²SCAN relaxation of the perfect supercell, and band edges in the primitive cell, in our DFT code (144 atoms): 14 s on one H200.", "HISS in our DFT code: both charges' relaxations, the points of both curves, and the searches for lower electronic states (145 atoms): 268 s on one H100.", "HISS relaxation of the perfect supercell, and band edges in the primitive cell, in our DFT code (144 atoms): 24 s on one H200.", "r²SCAN in our DFT code: both charges' relaxations, the points of both curves, and the searches for lower electronic states (145 atoms): 774 s on 32 vCPUs (AMD EPYC 9755).", "r²SCAN relaxation of the perfect supercell, and band edges in the primitive cell, in our DFT code (144 atoms): 10 s on 32 vCPUs (AMD EPYC)."]}